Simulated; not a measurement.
{"formula": "NaYMgCl6", "space_group": "P-31c", "property": "refractive index and optical absorption", "method": {"name": "r²SCAN+rVV10 by independent particles, moved to HSE06's gap, without excitons, local fields, phonons or spin–orbit coupling", "program": "dft", "known_error": "In our tests on 54 crystals with direct gaps over 1.2 eV, it missed the refractive index measured below the gap by 3% on average, while Abbe numbers were about a quarter too high, and absorption near the edge was often only half the measured."}, "notes": ["The onsets rest on HSE06's gap, which is too narrow in such halides, and leave out excitons, which lower a real edge and so take back part of that error. In our tests on five, that gap lay from 1.5 eV under the measured edge of absorption to 0.3 above it.", "The remaining notes are on the crystal's structure and ground state.", "The gap of a halide in r²SCAN+rVV10 is typically 25 to 35% too narrow, by our tests."], "structure": {"cell": {"a": 6.579, "c": 12.012}, "sites": [["Na", "2b", 0, 0, 0], ["Y", "2c", "1/3", "2/3", 0.25], ["Mg", "2d", "2/3", "1/3", 0.25], ["Cl", "12i", 0.0156, 0.3615, 0.6302]], "relaxed_in": "r²SCAN+rVV10", "starting_structure": "a calculated one from the Alexandria database"}, "values": {"refractive_index_at_long_wavelengths": 1.7, "electronic_permittivity": 2.89, "refractive_index_at_589_nm": 1.72, "refractive_index_at_589_nm_by_polarisation": {"across c": 1.73, "along c": 1.71}, "birefringence_at_long_wavelengths": 0.023, "birefringence_at_589_nm": 0.025, "abbe_number": 45, "onset_of_direct_absorption_at_1_per_μm_eV": 6.52, "onset_above_band_gap_eV": 0.14, "onset_of_direct_absorption_at_10_per_μm_eV": 6.72, "direct_absorption_at_589_nm_per_μm": 0, "efficiency_of_an_ideal_solar_cell_0.5_μm_thick_by_direct_absorption_percent": 0.0}, "ground_state": {"method": "r²SCAN+rVV10", "program": "dft", "energy_above_hull_meV_per_atom": 1, "magnetic_order": "none"}, "notes_on_the_results": {"notes": ["Every transition is moved up by 0.93 eV, which makes the least direct gap 6.45 eV, as in HSE06. The band gap in HSE06 is 6.37 eV, and without phonons nothing is absorbed between the two.", "The transition across r²SCAN+rVV10's least direct gap, at Γ, is forbidden or nearly so: its Kane energy 2|p|²/m is under 0.01 eV. The first transition at that point whose mean Kane energy is 1 eV or more lies 0.46 eV higher.", "Up to 13 eV, the mean ε₂, smoothed by 0.1 eV, has peaks of 3.1 at 7.4 eV, 4.9 at 9.5 eV, 3.8 at 10.4 eV and 4.3 at 11.5 eV."]}, "run_times": {"this_property": ["HSE06 single point with band energies (18 atoms, 18 k-points, bands at 6 k-points): 18 s on 16 vCPUs (AMD EPYC).", "r²SCAN+rVV10 single point with independent-particle optics (18 atoms, 48 k-points, 171 bands, k·p interpolation between the k-points): 63 s on 4 vCPUs (Intel Xeon).", "r²SCAN+rVV10 single point with independent-particle optics (18 atoms, 48 k-points, 1 k-point for the optics, 62 empty bands): 26 s on 4 vCPUs (Intel Xeon).", "Together these used 11 vCPU-minutes."]}}